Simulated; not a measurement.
{"material": "amorphous BeO on monolayer MoTe₂", "family": "amorphous insulators on monolayer channels", "design": {"channel": "MoTe2", "host": "Be", "guest": null, "share": 0.2, "nitrogen": 0}, "what": "one periodic stack of amorphous BeO and monolayer MoTe₂, with two interfaces", "formula": "Be104Mo12H8O108Te24", "method": "A stack is periodic, with one perfect trigonal prismatic sheet of 12 formula units between the two faces of a film of the insulator. The film was melted and quenched alone by the learned potential PET-MAD, with every mass set to 25 u, and four hydrogens on each face, which extra anions balance (two H₂O in an oxide). Restraints kept it within 21 Å, the anions apart, and each hydrogen on an anion near its face. That potential, with D3's dispersion, laid the sheet on the film and set the stack's height. Then r²SCAN+rVV10 relaxed its atoms for up to about eight steps at Γ, and r²SCAN at one other k-point lined up the sheet and the film's middle by the potentials at their atoms. The insulator's edges are medians over 6 cells of the glass alone, which PET-MAD quenched and r²SCAN relaxed. They are from PBE0 with 1/ε∞ of exact exchange, in one snapshot of PET-MAD's zero-point and 300 K vibrations. The sheet is cut from the 2H crystal, as r²SCAN+rVV10 relaxes that. Its edges are the free sheet's in HSE06, each moved as spin–orbit coupling moves r²SCAN's. The code is our DFT code, but for the crystal, the spin–orbit shifts and the glass's ε∞, which are VASP's.", "check_against_measurements": {"summary": "This method failed its check, against 20 barriers for holes by photoemission on MoS₂ and WS₂ of one or more layers. A change of insulator was 1.31 eV off (root mean square), where 0.5 was allowed and predicting no change gives 1.28. The values were 1.0 eV off, and the worst, one each of TiO₂ and ZnO, 2.5 eV. Three changes of channel on silica were 0.95 eV off, against 0.57. Six conduction edges by internal photoemission were from 0.4 eV too low to 1.4 eV too high. These figures are from before hydrogen was tethered to the anions in the melt. The channel's gap, which the barrier for electrons subtracts, is unchecked, as are the density, the permittivity and the bonds.", "properties": {}}, "caveats": ["The barriers rest on the dipoles of the film's faces, which the potential and the assumed amount of hydrogen set, and the standard errors leave that out. The potential feels no long-range field, and nothing keeps a film unpolarised. So a stack's barriers are for the film's middle, between faces whose own can differ by 2 eV. An insulator that is grown on a sheet may meet it quite differently, and its screening of the sheet's gap isn't included.", "A stack has a gap if r²SCAN gives it over 0.3 eV at its one k-point. The others are averaged in, and the mean is unsound if they are the majority.", "By our own rule, a cell is partly crystallised if its cations' strongest Bragg peak is over half a perfect crystal's. Glassy ones have 0.15 to 0.4 of it, and some lie between.", "The hybrid's gaps of these glasses can miss those of real films by about 2 eV either way. Silica's is 9.9 eV against a measured 8.9 (Afanas'ev and Stesmans, 2000).", "The quick quench leaves defects in some films, such as molecules of water, or silicon with under four anions."], "this_stack": {"electron_barrier_ev": 3.515, "hole_barrier_ev": 3.447, "r2scan_gap_at_one_k_point_ev": 1.522}, "mean_of_all_stacks": {"electron_barrier_ev": 3.506, "hole_barrier_ev": 3.456, "percent_with_a_gap": 100.0}, "partly_crystallised": false, "strongest_bragg_peak_of_the_cations": 0.151, "closest_pair_across_without_hydrogen": {"atoms": "Te–O", "angstrom": 3.12}, "hydrogens_on_no_anion": 0, "oxygens_with_two_or_more_hydrogens": 0, "quench_ps": 15.3, "structure_from_learned_potential": {"lattice_angstrom": [[12.271, 0.0, 0.0], [-6.135, 10.627, 0.0], [0.0, 0.0, 25.798]], "sites_fractional": [["Mo", 0.1752, 0.6647, 0.0699], ["Te", 0.8401, 0.3297, 0.0017], ["Te", 0.8387, 0.3294, 0.1414], ["Mo", 0.3428, 0.9992, 0.0692], ["Te", 0.006, 0.6631, 0.0011], ["Te", 0.0068, 0.6616, 0.139], ["Mo", 0.174, 0.1657, 0.0704], ["Te", 0.8428, 0.8335, 0.0034], ["Te", 0.8416, 0.8311, 0.1413], ["Mo", 0.3421, 0.4979, 0.0709], ["Te", 0.0059, 0.1644, 0.0019], ["Te", 0.008, 0.1649, 0.1414], ["Mo", 0.509, 0.8314, 0.0706], ["Te", 0.1742, 0.4963, 0.0015], ["Te", 0.1751, 0.4982, 0.1403], ["Mo", 0.5068, 0.3307, 0.0707], ["Te", 0.1733, 0.9976, 0.0006], ["Te", 0.1758, 0.9976, 0.1378], ["Mo", 0.6747, 0.665, 0.0717], ["Te", 0.341, 0.3314, 0.0007], ["Te", 0.3405, 0.3307, 0.1406], ["Mo", 0.8408, 0.9987, 0.0724], ["Te", 0.5092, 0.6644, 0.0013], ["Te", 0.5074, 0.6649, 0.1408], ["Mo", 0.6733, 0.1631, 0.0713], ["Te", 0.3423, 0.8308, 0.0004], ["Te", 0.3425, 0.8339, 0.1389], ["Mo", 0.8391, 0.4958, 0.0709], ["Te", 0.5095, 0.1659, 0.0006], ["Te", 0.5063, 0.1636, 0.1406], ["Mo", 0.0074, 0.8301, 0.071], ["Te", 0.674, 0.4984, 0.0013], ["Te", 0.6731, 0.4966, 0.1407], ["Mo", 0.0065, 0.3307, 0.0716], ["Te", 0.6756, 0.9974, 0.0015], ["Te", 0.6729, 0.9971, 0.1418], ["O", 0.3127, 0.9738, 0.5025], ["O", 0.5579, 0.7071, 0.6197], ["O", 0.3916, 0.0467, 0.6701], ["Be", 0.1521, 0.8559, 0.768], ["O", 0.1138, 0.8335, 0.6696], ["Be", 0.4283, 0.9873, 0.4729], ["Be", 0.2829, 0.8932, 0.6797], ["O", 0.65, 0.0729, 0.4997], ["Be", 0.7815, 0.5181, 0.7427], ["O", 0.4535, 0.4447, 0.3382], ["O", 0.7866, 0.6538, 0.3981], ["O", 0.44, 0.579, 0.5372], ["Be", 0.7293, 0.2144, 0.4864], ["Be", 0.6626, 0.9222, 0.7137], ["Be", 0.1156, 0.1442, 0.6558], ["O", 0.3637, 0.5419, 0.2726], ["O", 0.1897, 0.7736, 0.3356], ["Be", 0.2396, 0.7525, 0.7717], ["O", 0.6308, 0.8427, 0.5343], ["Be", 0.9831, 0.3529, 0.4722], ["Be", 0.381, 0.3347, 0.6404], ["Be", 0.9707, 0.8714, 0.5306], ["Be", 0.4548, 0.3169, 0.5384], ["Be", 0.6518, 0.4025, 0.5009], ["O", 0.5881, 0.1202, 0.2572], ["O", 0.8596, 0.4649, 0.4052], ["Be", 0.2192, 0.088, 0.3765], ["O", 0.4479, 0.0868, 0.4287], ["Be", 0.7119, 0.3326, 0.3288], ["Be", 0.2974, 0.7885, 0.5956], ["O", 0.3445, 0.8183, 0.6535], ["O", 0.1072, 0.7257, 0.787], ["Be", 0.5857, 0.5424, 0.7818], ["O", 0.8308, 0.0795, 0.5576], ["O", 0.983, 0.4833, 0.4906], ["Be", 0.4719, 0.8505, 0.6777], ["O", 0.3372, 0.2147, 0.4963], ["Be", 0.1045, 0.4518, 0.6223], ["O", 0.3366, 0.9486, 0.263], ["Be", 0.9989, 0.0276, 0.3861], ["Be", 0.7635, 0.9665, 0.3987], ["O", 0.4541, 0.8767, 0.4695], ["Be", 0.9439, 0.2161, 0.4112], ["O", 0.3391, 0.4054, 0.4324], ["O", 0.6598, 0.6686, 0.4799], ["O", 0.6557, 0.8101, 0.807], ["Be", 0.8729, 0.2311, 0.3119], ["Be", 0.9846, 0.2299, 0.6627], ["Be", 0.9845, 0.5975, 0.7735], ["O", 0.3091, 0.2476, 0.8277], ["Be", 0.4062, 0.052, 0.7437], ["O", 0.6753, 0.3657, 0.7309], ["O", 0.6475, 0.1744, 0.6907], ["Be", 0.9918, 0.1764, 0.5518], ["Be", 0.7202, 0.1179, 0.5528], ["Be", 0.979, 0.5361, 0.3691], ["O", 0.779, 0.533, 0.4882], ["Be", 0.1068, 0.4139, 0.3786], ["O", 0.7335, 0.7804, 0.8978], ["Be", 0.9161, 0.8837, 0.6337], ["O", 0.6243, 0.1253, 0.6022], ["Be", 0.8776, 0.5051, 0.4656], ["Be", 0.6641, 0.7222, 0.8471], ["Be", 0.4745, 0.0198, 0.2811], ["O", 0.2653, 0.6463, 0.7771], ["O", 0.6798, 0.8011, 0.7074], ["Be", 0.5402, 0.574, 0.6319], ["O", 0.0271, 0.1666, 0.6131], ["O", 0.6159, 0.9391, 0.6582], ["O", 0.6804, 0.4408, 0.3368], ["O", 0.9856, 0.2663, 0.3496], ["Be", 0.2774, 0.0184, 0.2882], ["O", 0.2685, 0.6979, 0.2541], ["Be", 0.5543, 0.2326, 0.4209], ["O", 0.8884, 0.7675, 0.8242], ["Be", 0.7689, 0.3173, 0.4171], ["Be", 0.9837, 0.0528, 0.7263], ["O", 0.1886, 0.8089, 0.5767], ["O", 0.0786, 0.9212, 0.7587], ["Be", 0.3445, 0.4223, 0.3756], ["O", 0.3661, 0.7381, 0.5565], ["Be", 0.0876, 0.8212, 0.6061], ["O", 0.6529, 0.5464, 0.6216], ["Be", 0.7511, 0.7245, 0.7114], ["O", 0.6199, 0.6618, 0.2988], ["O", 0.506, 0.8424, 0.7378], ["O", 0.5033, 0.3024, 0.6588], ["O", 0.8594, 0.9004, 0.5087], ["O", 0.0914, 0.7822, 0.2594], ["O", 0.597, 0.868, 0.306], ["Be", 0.531, 0.112, 0.6484], ["O", 0.2334, 0.3473, 0.5181], ["O", 0.8314, 0.5201, 0.8031], ["Be", 0.1527, 0.4068, 0.5368], ["O", 0.7796, 0.8644, 0.3577], ["O", 0.9204, 0.5933, 0.7183], ["O", 0.1889, 0.0593, 0.2621], ["O", 0.5286, 0.0745, 0.772], ["Be", 0.518, 0.7277, 0.564], ["O", 0.7109, 0.0211, 0.7601], ["Be", 0.8437, 0.7956, 0.3852], ["O", 0.198, 0.0437, 0.4316], ["Be", 0.3421, 0.652, 0.2881], ["Be", 0.3387, 0.4345, 0.5601], ["O", 0.5911, 0.3263, 0.5586], ["O", 0.2904, 0.8996, 0.7466], ["O", 0.0584, 0.1226, 0.5111], ["O", 0.8046, 0.9107, 0.6161], ["Be", 0.5317, 0.3283, 0.7203], ["O", 0.6789, 0.8942, 0.4437], ["O", 0.8039, 0.1161, 0.273], ["O", 0.2631, 0.1989, 0.6593], ["Be", 0.5634, 0.9735, 0.7658], ["O", 0.814, 0.0723, 0.8391], ["Be", 0.8706, 0.0667, 0.6163], ["O", 0.0579, 0.8496, 0.494], ["O", 0.5283, 0.4286, 0.4942], ["O", 0.9942, 0.8675, 0.5886], ["Be", 0.5393, 0.5611, 0.5027], ["Be", 0.7438, 0.62, 0.4563], ["Be", 0.7818, 0.1408, 0.7969], ["Be", 0.3107, 0.5937, 0.5445], ["Be", 0.1293, 0.5877, 0.4876], ["O", 0.3649, 0.7154, 0.3424], ["O", 0.3112, 0.0669, 0.3435], ["Be", 0.3832, 0.2701, 0.7807], ["O", 0.4848, 0.986, 0.3448], ["O", 0.6665, 0.2958, 0.4638], ["O", 0.7469, 0.3826, 0.628], ["O", 0.9136, 0.6259, 0.6197], ["Be", 0.6506, 0.2083, 0.7538], ["O", 0.0176, 0.9946, 0.6758], ["O", 0.0754, 0.376, 0.6715], ["Be", 0.6972, 0.8104, 0.4846], ["O", 0.9896, 0.4598, 0.5995], ["Be", 0.2047, 0.2106, 0.5088], ["O", 0.1088, 0.5428, 0.3714], ["O", 0.9803, 0.8966, 0.3995], ["O", 0.4698, 0.6027, 0.7579], ["Be", 0.806, 0.553, 0.3659], ["O", 0.4265, 0.4729, 0.6656], ["Be", 0.9415, 0.0315, 0.4798], ["O", 0.8385, 0.1389, 0.6582], ["Be", 0.0552, 0.7219, 0.3144], ["O", 0.4902, 0.3121, 0.4061], ["Be", 0.7803, 0.6185, 0.8137], ["Be", 0.1843, 0.8409, 0.5143], ["Be", 0.4213, 0.3425, 0.4519], ["Be", 0.7133, 0.0076, 0.3087], ["Be", 0.6826, 0.2743, 0.5801], ["O", 0.6554, 0.2303, 0.3747], ["O", 0.6451, 0.5889, 0.8353], ["Be", 0.7725, 0.95, 0.7984], ["Be", 0.0785, 0.9153, 0.4421], ["Be", 0.2344, 0.8062, 0.275], ["O", 0.0837, 0.3463, 0.4341], ["O", 0.8511, 0.2579, 0.4424], ["Be", 0.1297, 0.341, 0.7178], ["O", 0.009, 0.3119, 0.531], ["O", 0.8064, 0.3089, 0.2973], ["Be", 0.6121, 0.4, 0.6148], ["Be", 0.6659, 0.8305, 0.6435], ["O", 0.1171, 0.1261, 0.3497], ["Be", 0.0754, 0.9206, 0.699], ["Be", 0.4809, 0.5502, 0.3001], ["Be", 0.7032, 0.3173, 0.6801], ["Be", 0.6002, 0.9295, 0.483], ["Be", 0.9319, 0.3768, 0.5507], ["Be", 0.1082, 0.2599, 0.3339], ["O", 0.7745, 0.2592, 0.7894], ["Be", 0.3087, 0.0811, 0.4722], ["O", 0.7873, 0.2775, 0.5432], ["Be", 0.4421, 0.4872, 0.7224], ["Be", 0.5467, 0.4007, 0.36], ["Be", 0.2564, 0.4098, 0.2897], ["O", 0.2108, 0.4365, 0.7587], ["O", 0.2175, 0.5285, 0.4944], ["O", 0.7137, 0.6065, 0.7459], ["Be", 0.399, 0.0333, 0.3743], ["Be", 0.7945, 0.6371, 0.6282], ["Be", 0.7756, 0.9272, 0.5542], ["Be", 0.8631, 0.4048, 0.7977], ["O", 0.9388, 0.6139, 0.3357], ["Be", 0.1552, 0.1485, 0.2888], ["Be", 0.2231, 0.6786, 0.3574], ["O", 0.899, 0.9667, 0.7709], ["O", 0.4838, 0.4067, 0.7566], ["Be", 0.6991, 0.0991, 0.6531], ["Be", 0.8918, 0.4926, 0.6186], ["Be", 0.5677, 0.7519, 0.7576], ["O", 0.7269, 0.0568, 0.3658], ["O", 0.3977, 0.3606, 0.5818], ["Be", 0.9606, 0.6911, 0.6751], ["Be", 0.4803, 0.8504, 0.338], ["O", 0.225, 0.4841, 0.5871], ["Be", 0.7256, 0.1859, 0.2633], ["O", 0.0575, 0.1933, 0.7122], ["Be", 0.3679, 0.1681, 0.678], ["O", 0.8533, 0.752, 0.6699], ["O", 0.404, 0.1835, 0.7418], ["O", 0.2197, 0.4036, 0.3493], ["O", 0.0048, 0.4768, 0.7852], ["O", 0.9235, 0.0732, 0.4211], ["O", 0.2004, 0.7292, 0.4845], ["Be", 0.9536, 0.8838, 0.7868], ["Be", 0.6241, 0.0912, 0.3674], ["Be", 0.6652, 0.7963, 0.3227], ["Be", 0.3293, 0.5695, 0.7654], ["Be", 0.2279, 0.4086, 0.4626], ["O", 0.1647, 0.2718, 0.2744], ["Be", 0.1392, 0.5096, 0.776], ["Be", 0.3415, 0.7796, 0.4993], ["H", 0.0408, 0.7457, 0.2291], ["H", 0.6709, 0.6273, 0.3115], ["H", 0.2382, 0.6588, 0.221], ["H", 0.1747, 0.0401, 0.2255], ["H", 0.8587, 0.789, 0.856], ["H", 0.7265, 0.712, 0.9184], ["H", 0.8667, 0.0998, 0.869], ["H", 0.2506, 0.1628, 0.8374]]}, "structure_after_r2scan": {"lattice_angstrom": [[12.271, 0.0, 0.0], [-6.135, 10.627, 0.0], [0.0, 0.0, 25.798]], "sites_fractional": [["Mo", 0.2782, 0.7613, 0.0592], ["Te", 0.9408, 0.4239, 0.9892], ["Te", 0.9422, 0.4256, 0.1304], ["Mo", 0.4441, 0.0911, 0.0608], ["Te", 0.1095, 0.7595, 0.9899], ["Te", 0.1099, 0.7581, 0.128], ["Mo", 0.2766, 0.2611, 0.0601], ["Te", 0.944, 0.9273, 0.9909], ["Te", 0.9425, 0.9254, 0.1306], ["Mo", 0.4426, 0.5892, 0.061], ["Te", 0.1083, 0.2576, 0.9902], ["Te", 0.109, 0.2594, 0.1299], ["Mo", 0.6068, 0.9249, 0.0611], ["Te", 0.2762, 0.591, 0.9907], ["Te", 0.2741, 0.5905, 0.1276], ["Mo", 0.6062, 0.4233, 0.0603], ["Te", 0.2768, 0.0926, 0.9911], ["Te", 0.2762, 0.0929, 0.129], ["Mo", 0.776, 0.7605, 0.0604], ["Te", 0.4423, 0.4255, 0.9896], ["Te", 0.4422, 0.424, 0.1312], ["Mo", 0.943, 0.0919, 0.0608], ["Te", 0.6052, 0.7579, 0.9921], ["Te", 0.6086, 0.7582, 0.1307], ["Mo", 0.776, 0.2605, 0.0604], ["Te", 0.4441, 0.9269, 0.9898], ["Te", 0.4419, 0.9244, 0.1312], ["Mo", 0.9432, 0.5903, 0.0594], ["Te", 0.6084, 0.258, 0.9905], ["Te", 0.6092, 0.2591, 0.1308], ["Mo", 0.1083, 0.9253, 0.0603], ["Te", 0.7746, 0.5908, 0.9914], ["Te", 0.7761, 0.5916, 0.1291], ["Mo", 0.1054, 0.4231, 0.0594], ["Te", 0.7752, 0.0914, 0.9915], ["Te", 0.7754, 0.0928, 0.1302], ["O", 0.3031, 0.9637, 0.4954], ["O", 0.5389, 0.6938, 0.6253], ["O", 0.3868, 0.0396, 0.6732], ["Be", 0.1445, 0.8455, 0.7673], ["O", 0.135, 0.8587, 0.6693], ["Be", 0.4143, 0.9658, 0.4672], ["Be", 0.2798, 0.8915, 0.6813], ["O", 0.6337, 0.0535, 0.5023], ["Be", 0.7628, 0.5014, 0.7456], ["O", 0.4271, 0.4202, 0.3394], ["O", 0.7642, 0.6357, 0.4029], ["O", 0.4217, 0.5593, 0.5429], ["Be", 0.709, 0.1947, 0.4878], ["Be", 0.6519, 0.9096, 0.7177], ["Be", 0.1016, 0.1299, 0.6588], ["O", 0.3398, 0.5203, 0.2732], ["O", 0.1683, 0.7547, 0.3324], ["Be", 0.2305, 0.7414, 0.7729], ["O", 0.6154, 0.8267, 0.54], ["Be", 0.9643, 0.338, 0.4737], ["Be", 0.3644, 0.3181, 0.645], ["Be", 0.9603, 0.8615, 0.5339], ["Be", 0.4314, 0.2955, 0.5415], ["Be", 0.6285, 0.378, 0.5026], ["O", 0.5612, 0.1099, 0.2512], ["O", 0.8389, 0.4484, 0.4074], ["Be", 0.1957, 0.0684, 0.3746], ["O", 0.4589, 0.0544, 0.4167], ["Be", 0.6931, 0.3204, 0.3282], ["Be", 0.2902, 0.782, 0.598], ["O", 0.3372, 0.8104, 0.6559], ["O", 0.0942, 0.7114, 0.7825], ["Be", 0.5812, 0.5285, 0.7857], ["O", 0.8153, 0.0647, 0.5611], ["O", 0.9672, 0.4695, 0.4914], ["Be", 0.4614, 0.8364, 0.681], ["O", 0.3105, 0.1936, 0.5002], ["Be", 0.0844, 0.4361, 0.6258], ["O", 0.3074, 0.9321, 0.2566], ["Be", 0.9727, 0.0088, 0.3869], ["Be", 0.7291, 0.9382, 0.4014], ["O", 0.4381, 0.8541, 0.4717], ["Be", 0.9199, 0.1969, 0.4126], ["O", 0.3158, 0.3828, 0.4337], ["O", 0.6426, 0.6478, 0.4876], ["O", 0.6452, 0.7971, 0.8109], ["Be", 0.8492, 0.2209, 0.3117], ["Be", 0.9729, 0.2164, 0.6663], ["Be", 0.9734, 0.583, 0.771], ["O", 0.3011, 0.2362, 0.8345], ["Be", 0.3978, 0.0407, 0.7502], ["O", 0.6593, 0.3482, 0.7351], ["O", 0.6379, 0.1605, 0.694], ["Be", 0.9748, 0.1617, 0.5541], ["Be", 0.7023, 0.0996, 0.5555], ["Be", 0.9578, 0.5214, 0.3711], ["O", 0.7565, 0.5087, 0.4913], ["Be", 0.0861, 0.3986, 0.3804], ["O", 0.7645, 0.7946, 0.8924], ["Be", 0.9051, 0.8711, 0.6365], ["O", 0.6118, 0.1084, 0.605], ["Be", 0.8585, 0.4867, 0.4679], ["Be", 0.6683, 0.7165, 0.8494], ["Be", 0.4485, 0.002, 0.273], ["O", 0.2548, 0.6346, 0.7813], ["O", 0.669, 0.7887, 0.7108], ["Be", 0.5176, 0.558, 0.6347], ["O", 0.015, 0.1539, 0.6156], ["O", 0.6057, 0.927, 0.6621], ["O", 0.6575, 0.4257, 0.3393], ["O", 0.9586, 0.2487, 0.3512], ["Be", 0.2509, 0.0015, 0.2838], ["O", 0.253, 0.6863, 0.2506], ["Be", 0.5381, 0.2117, 0.4186], ["O", 0.8904, 0.7552, 0.8248], ["Be", 0.7491, 0.2997, 0.4173], ["Be", 0.9697, 0.0389, 0.73], ["O", 0.19, 0.8137, 0.577], ["O", 0.0769, 0.9175, 0.7603], ["Be", 0.3186, 0.399, 0.3766], ["O", 0.3518, 0.7224, 0.5597], ["Be", 0.1019, 0.8416, 0.6091], ["O", 0.6261, 0.5277, 0.619], ["Be", 0.7336, 0.7068, 0.7124], ["O", 0.5956, 0.6378, 0.3014], ["O", 0.4962, 0.831, 0.7416], ["O", 0.487, 0.2916, 0.6633], ["O", 0.844, 0.8837, 0.513], ["O", 0.0627, 0.7578, 0.258], ["O", 0.5753, 0.8448, 0.3053], ["Be", 0.5215, 0.0947, 0.6517], ["O", 0.2136, 0.332, 0.5209], ["O", 0.8207, 0.5066, 0.8052], ["Be", 0.1337, 0.3929, 0.5393], ["O", 0.7549, 0.8442, 0.36], ["O", 0.8988, 0.5712, 0.7176], ["O", 0.1657, 0.0478, 0.2578], ["O", 0.5214, 0.064, 0.7769], ["Be", 0.5002, 0.7137, 0.5691], ["O", 0.702, 0.0091, 0.7638], ["Be", 0.8194, 0.7767, 0.3885], ["O", 0.1783, 0.0296, 0.4305], ["Be", 0.3196, 0.633, 0.2854], ["Be", 0.3184, 0.415, 0.5638], ["O", 0.5671, 0.3031, 0.5609], ["O", 0.2856, 0.89, 0.751], ["O", 0.0379, 0.106, 0.5131], ["O", 0.7919, 0.8966, 0.6193], ["Be", 0.5166, 0.3145, 0.7249], ["O", 0.6624, 0.8695, 0.4496], ["O", 0.7693, 0.0966, 0.2806], ["O", 0.2476, 0.1802, 0.6642], ["Be", 0.5545, 0.9617, 0.7704], ["O", 0.8065, 0.0596, 0.8426], ["Be", 0.8582, 0.0531, 0.6195], ["O", 0.0484, 0.8432, 0.496], ["O", 0.5042, 0.4056, 0.4962], ["O", 0.9899, 0.8622, 0.5919], ["Be", 0.5204, 0.5399, 0.5086], ["Be", 0.7231, 0.5991, 0.4611], ["Be", 0.7745, 0.1288, 0.801], ["Be", 0.2936, 0.5772, 0.5485], ["Be", 0.1128, 0.5733, 0.4894], ["O", 0.3405, 0.6933, 0.3401], ["O", 0.2834, 0.0423, 0.3409], ["Be", 0.3715, 0.256, 0.7864], ["O", 0.4556, 0.9602, 0.3339], ["O", 0.6422, 0.2721, 0.4644], ["O", 0.7233, 0.3623, 0.6303], ["O", 0.8803, 0.6, 0.6177], ["Be", 0.6416, 0.1953, 0.7578], ["O", 0.001, 0.9802, 0.6792], ["O", 0.06, 0.3628, 0.6755], ["Be", 0.6813, 0.7897, 0.4909], ["O", 0.9671, 0.4398, 0.6026], ["Be", 0.1822, 0.1954, 0.512], ["O", 0.0869, 0.5264, 0.3719], ["O", 0.9566, 0.8793, 0.4022], ["O", 0.4572, 0.5908, 0.7615], ["Be", 0.7833, 0.5372, 0.3688], ["O", 0.4084, 0.4569, 0.6701], ["Be", 0.9199, 0.0144, 0.4818], ["O", 0.8277, 0.1254, 0.6616], ["Be", 0.0314, 0.7019, 0.3134], ["O", 0.4632, 0.2831, 0.4072], ["Be", 0.7841, 0.6077, 0.8226], ["Be", 0.1747, 0.8307, 0.5141], ["Be", 0.3987, 0.3211, 0.4532], ["Be", 0.6802, 0.9869, 0.3153], ["Be", 0.6617, 0.2547, 0.5823], ["O", 0.6422, 0.2186, 0.3732], ["O", 0.6473, 0.5818, 0.8383], ["Be", 0.7643, 0.937, 0.8027], ["Be", 0.0588, 0.9005, 0.4426], ["Be", 0.2105, 0.7889, 0.2707], ["O", 0.0653, 0.3324, 0.4358], ["O", 0.8315, 0.2417, 0.4442], ["Be", 0.1149, 0.328, 0.7219], ["O", 0.9905, 0.2965, 0.533], ["O", 0.785, 0.2988, 0.2942], ["Be", 0.5901, 0.3812, 0.6169], ["Be", 0.6524, 0.8175, 0.6472], ["O", 0.0902, 0.1039, 0.3486], ["Be", 0.08, 0.9255, 0.7007], ["Be", 0.4561, 0.5267, 0.3009], ["Be", 0.6865, 0.3015, 0.6835], ["Be", 0.5839, 0.9091, 0.4867], ["Be", 0.9115, 0.357, 0.5538], ["Be", 0.0803, 0.2406, 0.3344], ["O", 0.766, 0.2468, 0.7928], ["Be", 0.2712, 0.0613, 0.477], ["O", 0.7675, 0.2619, 0.5445], ["Be", 0.4295, 0.474, 0.727], ["Be", 0.5209, 0.3773, 0.3615], ["Be", 0.2292, 0.3903, 0.2901], ["O", 0.1991, 0.4238, 0.7624], ["O", 0.2018, 0.515, 0.4971], ["O", 0.6928, 0.5859, 0.7439], ["Be", 0.3744, 0.0038, 0.3663], ["Be", 0.7662, 0.6191, 0.6232], ["Be", 0.7609, 0.9119, 0.5583], ["Be", 0.8538, 0.3917, 0.8], ["O", 0.9167, 0.5993, 0.3385], ["Be", 0.1255, 0.1293, 0.2873], ["Be", 0.2016, 0.6605, 0.3553], ["O", 0.8893, 0.9517, 0.7748], ["O", 0.4706, 0.3931, 0.762], ["Be", 0.6892, 0.086, 0.6567], ["Be", 0.8662, 0.4704, 0.6193], ["Be", 0.5564, 0.7386, 0.7618], ["O", 0.6801, 0.0212, 0.3737], ["O", 0.374, 0.3381, 0.5855], ["Be", 0.9104, 0.6549, 0.6731], ["Be", 0.4551, 0.8288, 0.3326], ["O", 0.2039, 0.468, 0.5903], ["Be", 0.6953, 0.1676, 0.2648], ["O", 0.044, 0.1801, 0.7158], ["Be", 0.3566, 0.1542, 0.6822], ["O", 0.8325, 0.7315, 0.6687], ["O", 0.3919, 0.1701, 0.7468], ["O", 0.1951, 0.383, 0.3505], ["O", 0.9942, 0.465, 0.7856], ["O", 0.9036, 0.058, 0.4233], ["O", 0.1854, 0.715, 0.4872], ["Be", 0.951, 0.8734, 0.7886], ["Be", 0.581, 0.0649, 0.3769], ["Be", 0.644, 0.7753, 0.3225], ["Be", 0.3181, 0.5574, 0.7694], ["Be", 0.2086, 0.3923, 0.4646], ["O", 0.133, 0.253, 0.2751], ["Be", 0.1294, 0.499, 0.779], ["Be", 0.3255, 0.7597, 0.5017], ["H", 0.0125, 0.728, 0.2273], ["H", 0.6451, 0.6014, 0.3138], ["H", 0.2405, 0.6612, 0.2146], ["H", 0.1722, 0.0521, 0.2204], ["H", 0.8589, 0.7847, 0.8551], ["H", 0.7704, 0.7419, 0.9187], ["H", 0.8589, 0.0838, 0.8727], ["H", 0.2431, 0.1529, 0.8462]]}, "definitions": "The barrier for holes is the channel's valence edge less the insulator's, and that for electrons is the insulator's conduction edge less the channel's. By our own rule, the glass's valence edge passes over one filled level for every 20 anions, which in oxides usually puts it 0.2 to 0.7 eV under the highest, and with nitrogen can put it further. Its conduction edge passes over up to as many empty levels that are spread over fewer than ten atoms.", "run_times": ["r²SCAN and HSE06 on the channel in our DFT code, 2 runs (3 to 12 atoms): 17 to 235 s each on 16 vCPUs (AMD EPYC, Intel Xeon).", "melt, quench and vibrations of the glass with PET-MAD, 6 runs (152 atoms): 3,662 to 5,825 s each on 4 vCPUs (AMD EPYC).", "r²SCAN relaxation of the glass in our DFT code, 6 runs (152 atoms): 61 to 230 s each on 16 vCPUs (AMD EPYC, Intel Xeon).", "levels of the glass in our DFT code, once with HSE06 and twice with dielectric-dependent PBE0, 6 runs (152 atoms): 126 to 235 s each on 16 vCPUs (AMD EPYC, Intel Xeon).", "melt and quench of the film with PET-MAD, 16 runs (220 atoms): 1,526 to 5,645 s each on 4 vCPUs (AMD EPYC, Intel Xeon).", "relaxation of the sheet on the film with PET-MAD and D3, 16 runs (256 atoms): 835 to 1,435 s each on 4 vCPUs (AMD EPYC).", "r²SCAN+rVV10 relaxation of the stack in our DFT code, 16 runs (256 atoms): 81 to 168 s each on 16 vCPUs (AMD EPYC)."]}